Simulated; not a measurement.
{"formula": "Fe8As", "space_group": "I4/mmm", "property": "magnetic moments under pressure", "method": {"name": "r²SCAN, from cells of slightly less and more volume with the shape and atoms relaxed, at 0 K", "program": "dft", "known_error": "In our tests of r²SCAN on three strongly magnetic metals, the net moment's fall with pressure was within 12% of the measured one in two of them, but three times too small in YFe₂, and in 29 crystals whose d ln m/d ln V was 1 or more, another meta-GGA found no magnetic order in half, and typically differed by a factor of two in the rest."}, "notes": ["The remaining notes are on the crystal's structure and ground state.", "r²SCAN puts the magnetic metals Cr, Fe and Co too low in energy beside many of their compounds, so one that has been made can seem unstable, most of all where that element is among its competing phases.", "r²SCAN can give a metal moments that are too large, or that the real one lacks, and can choose the wrong order."], "caution": "Some of these results are doubtful; see the notes after them.", "values": {"log_moment_slope_with_log_volume": 0.56, "hydrostatic_bulk_modulus_GPa": 159}, "structure": {"cell": {"a": 7.41, "c": 3.99}, "sites": [["Fe", "8h", 0.3345, 0.3345, 0], ["Fe", "8i", 0.332, 0, 0], ["As", "2a", 0, 0, 0]], "relaxed_in": "r²SCAN", "starting_structure": "a calculated one from the Alexandria database"}, "ground_state": {"method": "r²SCAN", "program": "dft", "energy_above_hull_meV_per_atom": 84, "magnetic_order": "ferromagnetic"}, "notes_on_the_results": {"notes": ["With 2% less and more volume (steps of 0.02 in ln V), and the shape and atoms relaxed, in the same magnetic order, the pressure changes by +3.36 and −2.99 GPa, which is a bulk modulus of 159 GPa. Each 1% of volume changes a by 0.30% and c by 0.40%.", "The integral of the spin density's size, which is 2.61 μB per atom, changes by −1.10% when squeezed and by +1.13% when stretched, so d ln m/d ln V is 0.56. The net moment changes by −0.205 and +0.223 μB per formula unit.", "In this method a strain lowers the structure's energy, so it is mechanically unstable, and these results are for it with its symmetry kept."]}, "run_times": {"this_property": ["r²SCAN relaxation in a fixed cell, 7 runs (9 atoms, 1,029 k-points, spin-polarised): from 13 s (1 step) to 20 s (3 steps) on 16 vCPUs (AMD EPYC), summing to 1.9 min."]}}